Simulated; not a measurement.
{"formula": "Y2MgSi2", "space_group": "P4/mbm", "property": "Bader charges", "method": {"name": "r²SCAN, with Bader's analysis of the density", "program": "our DFT code", "known_error": "In our tests on over 100 crystals, our DFT code's and VASP's mean charges of an element differed by 0.01 e in the median, and by about 0.3 e at most, in perchlorates, where our DFT code's match a calculation with all the electrons."}, "notes": ["A Bader charge is not an oxidation state: in a salt it's usually smaller, and in an alloy it also counts how the atoms share the space.", "Our own script averages the atoms' charges, and gives any maximum of the density on a bond between two like atoms of a non-metal or metalloid to those atoms.", "Electrons between the atoms, as in an electride, count as an atom's unless the density has a maximum there."], "values": {"mean_charges_e": {"Y": 1.52, "Mg": 0.97, "Si": -2.01}, "mean_basin_volumes_Å3": {"Y": 17.1, "Mg": 12.6, "Si": 31.0}}, "structure": {"cell": {"a": 7.182, "c": 4.22}, "sites": [["Y", "4g", 0.1788, 0.6788, 0], ["Mg", "2b", 0, 0, 0.5], ["Si", "4h", 0.3826, 0.8826, 0.5]], "relaxed_in": "r²SCAN", "starting_structure": "a calculated one from the Materials Project"}, "ground_state": {"method": "r²SCAN", "program": "our DFT code", "energy_above_hull_meV_per_atom": 0, "magnetic_order": "none"}, "run_times": {"this_property": ["Our DFT code, r²SCAN single point with Bader charges (10 atoms, 400 k-points): 21 s on 4 vCPUs (AMD EPYC)."]}}